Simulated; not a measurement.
{"formula": "Hg3Se2Br2", "space_group": "C2/m", "property": "relaxed structure and ground state", "method": {"name": "HSEsol", "program": "dft", "in_general": "The crystal is relaxed with density functional theory in a plane-wave PAW code, using HSEsol, a hybrid of PBEsol with a quarter of exact exchange at short range, with spin. DFT starts from a learned potential's guess (PET-MAD or PET-OMat) where that lies near the starting structure, and from the starting structure too where the guess goes far. A few collinear magnetic orders are tried wherever a moment survives, and the relaxation keeps the starting symmetry unless such an order lowers it. All this is at 0 K, for perfectly ordered crystals, without zero-point energy, spin–orbit coupling, a Hubbard U or long-range dispersion forces. Here r²SCAN relaxes each crystal first and searches its magnetic orders. HSEsol then relaxes it again on a coarser k-mesh, and its energy is corrected to the usual mesh by the change that r²SCAN shows between the two. In HSE06, where we tested it, that leaves an error of about 2 meV per atom in an insulator, and up to 20 in a metal. Where both functionals give a crystal no moments and a gap of over 0.15 eV, and r²SCAN shows that the coarser mesh displaces its structure, that is corrected in the same way.", "caveats": ["HSEsol keeps HSE06's screening length, which HSE06's authors chose partly by its agreement with 13 solids' measured band gaps, and this crystal may have been among them."]}, "structure": {"cell": {"a": 17.522, "b": 9.411, "c": 9.866, "beta": 90.78}, "sites": [["Hg", "4e", 0.25, 0.25, 0], ["Hg", "4g", 0, 0.2422, 0], ["Hg", "4i", 0.2318, 0, 0.285], ["Hg", "4i", 0.4754, 0, 0.7228], ["Hg", "8j", 0.1222, 0.219, 0.7042], ["Se", "8j", 0.019, 0.2363, 0.2518], ["Se", "8j", 0.2358, 0.2627, 0.2521], ["Br", "4i", 0.1213, 0, 0.5078], ["Br", "4i", 0.1267, 0, 0.9723], ["Br", "4i", 0.3797, 0, 0.4691], ["Br", "4i", 0.3764, 0, 0.0197]], "relaxed_in": "HSEsol", "starting_structure": "a measured one from the Crystallography Open Database", "before_relaxation": {"space_group": "C2/m", "cell": {"a": 17.529, "b": 9.408, "c": 9.775, "beta": 90.49}, "sites": [["Hg", "4e", 0.25, 0.25, 0], ["Hg", "4g", 0, 0.2354, 0], ["Hg", "4i", 0.227, 0, 0.2855], ["Hg", "4i", 0.4751, 0, 0.7295], ["Hg", "8j", 0.124, 0.2236, 0.7012], ["Se", "8j", 0.0182, 0.2355, 0.2549], ["Se", "8j", 0.2347, 0.264, 0.254], ["Br", "4i", 0.1176, 0, 0.51], ["Br", "4i", 0.1259, 0, 0.9776], ["Br", "4i", 0.3757, 0, 0.4783], ["Br", "4i", 0.3769, 0, 0.025]]}}, "values": {"volume_Å3_per_atom": 29.05, "density_g_per_cm3": 7.51, "formation_energy_eV_per_atom": -0.47, "band_gap_eV": 2.29, "least_direct_gap_eV": 2.44, "magnetic_order": "none"}, "measured": ["Measured at an unlisted temperature: a = 17.529 Å, b = 9.408 Å, c = 9.775 Å and β = 90.49° (Journal of Alloys and Compounds 365, 121, 2004; COD 1532891). The relaxed volume is 0.9% larger. In the measured cell, the relaxed fractional coordinates put every atom within 0.12 Å of its measured place."], "notes_on_the_results": {"notes": ["Relaxed Hg₃Se₂Br₂: space group C2/m, 28 atoms in the primitive cell, 29.05 Å³ per atom, 7.51 g/cm³", "Neighbours: Hg1, Hg2 and Hg4 have 2 Se at 2.50 to 2.51 Å (168 to 180° apart) and 4 Br at 2.99 to 3.61 Å. Hg3 has 2 Se at 2.49 Å (165° apart), 4 Br (2 at 2.95 to 3.15 and 2 at 3.57 to 3.67 Å) and 4 Hg at 3.68 Å. Hg5 has 2 Se at 2.52 Å (159° apart), 4 Br (3 at 2.83 to 3.35 and 1 at 3.80 Å) and 4 Hg at 3.65 to 3.70 Å. Se1 and Se2 have 3 Hg at 2.49 to 2.52 Å. Br1 has 3 Hg (2 at 2.83 and 1 at 2.95 Å). Br2 has 7 Hg (4 at 3.20, 2 at 3.35 and 1 at 3.57 Å). Br3 has 5 Hg (1 at 2.99, 3 at 3.15 and 1 at 3.19 Å). Br4 has 9 Hg at 3.24 to 3.80 Å.", "Formation energy: −0.470 eV per atom, from solid Hg (space group R-3m), trigonal Se (space group P3_121) and solid Br₂ (space group Cmce).", "Magnetism: no moments.", "r²SCAN had relaxed the crystal to 30.21 Å³ per atom.", "Band gap (HSEsol): 2.29 eV, indirect, from the zone-boundary point k = (1, 0, 0) to Γ. The least direct gap is 2.44 eV, at Γ. On this structure r²SCAN's gap is 1.85 eV, and its least direct gap is 1.97 eV. Here k is in the reciprocal axes of the conventional cell."]}, "run_times": {"this_calculation": ["r²SCAN single point, 2 runs (28 atoms): 25 s (50 k-points) and 27 s (18 k-points, spin-polarised) on 16 vCPUs (AMD EPYC).", "r²SCAN single point (28 atoms, 9 k-points): 33 s on 4 vCPUs (Intel Xeon).", "r²SCAN relaxation, 2 runs (28 atoms): 28 s (50 k-points, 2 steps) and 47 s (18 k-points, 8 steps) on 16 vCPUs (AMD EPYC).", "HSEsol relaxation (28 atoms, 9 k-points, 9 steps): 28 min on 32 vCPUs (Intel Xeon).", "r²SCAN single point with band energies, 2 runs (28 atoms, 18 k-points): 11 s (bands at 10 k-points) and 44 s (bands at 51 k-points) on 16 vCPUs.", "HSEsol single point with band energies (28 atoms, 15 k-points, bands at 2 k-points): 5.7 min on 32 vCPUs (Intel Xeon).", "Together these used 19 vCPU-hours."]}}